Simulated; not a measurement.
{"formula": "Li2CrHf2S6", "space_group": "C2/m", "property": "orbital make-up of the electronic states", "method": {"name": "r²SCAN, with Löwdin's projections of the states", "program": "our DFT code", "known_error": "In our tests on 61 crystals, our DFT code and VASP agreed within 0.05 eV on a centre and 1 point on a share nine times in ten, but another choice of orbitals often changes a share by 10 to 60% of itself, and typically moves a centre by 0.1 eV, or by 0.3 for an early metal's d and 0.7 for a metal's p."}, "notes": ["Our DFT code projects the states on free atoms' orbitals, made orthogonal by Löwdin's method, and our own script averages over energy, so counts and shares are approximate.", "A shell's centre is the mean energy of the middle 80% of its filled states, over all its element's atoms, and its marks are the means around their 10% and 90% points. Its count includes its share of the bonds, so a formally empty shell has one too.", "Energies are from the valence-band top, and states are counted down to −17 eV. A shell may have gaps between its marks, so its centre is a mean and needn't be a level. Weight in a distant band can pull a mark far out, and the centre too.", "The shares of the highest filled and the lowest empty state are means over any states that are degenerate with them. Those within 0.3 eV can differ, since a flatter band nearby can outweigh that state.", "The rest of the states lies in shells that aren't named, such as most elements' outer s, or in no orbital, as between the atoms. Most metals' empty p shells aren't projected on, so their neighbours' counts and shares take in part of that weight.", "These states are calculated without spin–orbit coupling, which would split Hf 5d.", "The remaining notes are on the crystal's structure and ground state.", "r²SCAN can choose the wrong magnetic order, or give one to a crystal that really has none.", "r²SCAN puts the magnetic metals Cr, Fe and Co too low in energy beside many of their compounds, so this crystal's energy above the hull may be too high."], "caution": "The crystal's structure or ground state is in some doubt; see the notes after the results.", "values": {"filled_shells": {"Cr 3d": {"electrons_per_atom": 4.7, "centre_eV": -2.41, "lower_mark_eV": -5.1, "upper_mark_eV": -0.6}, "Hf 5d": {"electrons_per_atom": 2.6, "centre_eV": null, "lower_mark_eV": null, "upper_mark_eV": -3.1}, "S 3p": {"electrons_per_atom": 4.8, "centre_eV": -4.11, "lower_mark_eV": -5.8, "upper_mark_eV": -2.5}}, "shares_within_0.3_eV_of_the_valence_band_top_percent": {"Cr 3d": 57, "S 3p": 26, "Hf 5d": 11, "the rest": 6}, "shares_within_0.3_eV_of_the_conduction_band_bottom_percent": {"Hf 5d": 54, "Cr 3d": 21, "S 3p": 16, "the rest": 9}, "shares_of_the_highest_filled_state_percent": {"Cr 3d": 55, "S 3p": 32, "Hf 5d": 9, "the rest": 5}, "shares_of_the_lowest_empty_state_percent": {"Hf 5d": 60, "Cr 3d": 18, "S 3p": 11, "the rest": 11}}, "structure": {"cell": {"a": 6.255, "b": 10.974, "c": 6.462, "beta": 108.04}, "sites": [["Li", "4g", 0, 0.1663, 0], ["Cr", "2c", 0, 0, 0.5], ["Hf", "4h", 0, 0.3312, 0.5], ["S", "4i", 0.2488, 0, 0.273], ["S", "8j", 0.2491, 0.1704, 0.7392]], "relaxed_in": "r²SCAN", "starting_structure": "a calculated one from the Alexandria database"}, "ground_state": {"method": "r²SCAN", "program": "our DFT code", "energy_above_hull_meV_per_atom": 14, "magnetic_order": "antiferromagnetic"}, "notes_on_the_results": {"notes": ["Part of Hf 5d lies far down, among the s bands, which pull its lower mark down to −13.3 eV, and can pull its centre too, which comes out at −5.50 eV, so neither is given as a value.", "The remaining notes are on the crystal's structure and ground state.", "Calculated moments can open a gap as narrow as this crystal's in one that is really a metal, as r²SCAN's do in TaSe₂, though a real gap may also be wider."]}, "run_times": {"this_property": ["Our DFT code, r²SCAN single point with density of states (22 atoms, 80 k-points, 441-point k-mesh for the density of states, spin-polarised): 1.8 min on 16 vCPUs (Intel Xeon)."]}}